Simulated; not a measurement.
{"formula": "BaAuSeF", "space_group": "Cmme", "property": "band gap's change with temperature", "method": {"name": "the non-adiabatic theory of Allen, Heine and Cardona, with r²SCAN's electrons and harmonic phonons from displaced atoms in a supercell, and a learned potential's thermal expansion", "program": "VASP 6.6.1, with our DFT code for the Born charges, the electronic permittivity and the expansion's effect on the gap; UPET 0.3.1 for the learned potentials; phonopy 4.13.0 to test the phonons; and our own scripts for the force constants, the longest polar waves, Fröhlich's estimate and the expansion", "known_error": "In our tests on tetrahedral group IV, III–V and II–VI semiconductors, 12 slopes near 300 K were typically 12% off measurement, mostly too gentle, and 15 zero-point shifts 40% off (most against the values in Miglio et al., arXiv:2011.12765), mostly too large in size, but other crystals may err far more: in LiH the method missed nearly all of the gap's measured fall from 0 to 300 K."}, "notes": ["Each shift, and each change of the cell, is from the static crystal, whose atoms are at rest. A band edge's shift is positive upward in energy. The edges' wave vectors are the ground state's, and a real or warm crystal may order its valleys otherwise. Excitons, spin–orbit coupling and the phonons' anharmonicity are left out.", "The thermal expansion is by the quasi-harmonic approximation to first order, in the learned potential PET-OMAD, on a structure that the potential relaxed and DFT didn't. Its strains are put on the cell that is given, and DFT gives their effect on the gap.", "Such potentials' expansions are typically 10 to 20% off measurement, and sometimes far more, and they often err on which axis expands more.", "The phonons were calculated in one supercell, of 128 atoms and with one wave vector for its electrons, and interpolated to a mesh of 16×16×8, with a correction for longer polar waves.", "A broadening of the levels by 20 meV leaves the polar phonons' part of the slope unsure by about 20%, and usually too steep.", "With Au, spin–orbit coupling can change an edge and its shift.", "Fröhlich's binding, αħω, is what the field of the polar phonons alone would give a carrier at its band edge, and is only for comparison. Its mass is the square of the mean of √m over directions and over the edge's bands, a polar phonon's energy from the edge.", "A band edge's k is in the reciprocal vectors of the cell that is given.", "The gap at 300 K is the ground state's gap without spin–orbit coupling plus the shift, so it has that gap's error.", "The remaining notes are on the crystal's structure and ground state.", "In our tests on compounds of Rh, Ir, Pd, Pt or Au with oxygen or a halogen, the gap in r²SCAN was typically 30 to 50% narrower than HSE06's, which may itself be too wide.", "With spin–orbit coupling a gap in r²SCAN is usually too narrow, so it needn't be nearer the real one than the gap without."], "caution": "Some of these results are doubtful; see the notes after them.", "structure": {"cell": {"a": 6.34, "b": 6.42, "c": 9.298}, "sites": [["Ba", "4g", 0, 0.25, 0.3456], ["Au", "4c", 0, 0, 0], ["Se", "4g", 0, 0.25, 0.7991], ["F", "4b", 0.25, 0, 0.5]], "relaxed_in": "r²SCAN", "starting_structure": "a guess, made by putting other elements into another crystal's structure, and relaxing or resizing it with learned potentials"}, "values": {"slope_at_300_K_meV_per_K": -0.22, "zero_point_shift_meV": -104, "shift_at_300_K_meV": -145, "change_from_0_to_300_K_meV": -41, "band_gap_at_300_K_in_r²SCAN_eV": 1.85, "by_vibrations_at_a_fixed_lattice": {"slope_at_300_K_meV_per_K": -0.3, "zero_point_shift_meV": -106, "shift_at_300_K_meV": -167}, "by_thermal_expansion": {"slope_at_300_K_meV_per_K": 0.08, "zero_point_shift_meV": 2, "shift_at_300_K_meV": 22}, "valence_edge_at_a_fixed_lattice": {"at": "the zone-boundary point k = (0, 0, 0.5)", "slope_at_300_K_meV_per_K": 0.0, "zero_point_shift_meV": 46, "shift_at_300_K_meV": 38}, "conduction_edge_at_a_fixed_lattice": {"at": "a point near k = (0, 0, 0.11)", "slope_at_300_K_meV_per_K": -0.3, "zero_point_shift_meV": -60, "shift_at_300_K_meV": -129}, "frohlich_coupling": {"hole": 2.0, "electron": 1.9}, "frohlich_binding_meV": {"hole": 49, "electron": 47}, "frohlich_mass_m_e": {"hole": 0.57, "electron": 0.58}, "mean_electronic_permittivity": 5.3, "mean_static_permittivity": 11.0, "mean_polar_phonon_meV": 24, "mean_phonon_meV": 16, "rms_displacement_along_one_axis_pm": {"F": {"0 K": 6.7, "300 K": 11.9}, "Se": {"0 K": 4.5, "300 K": 11.8}, "Ba": {"0 K": 3.9, "300 K": 10.4}, "Au": {"0 K": 4.2, "300 K": 13.9}}, "volume_change_in_a_learned_potential_percent": {"0 K": 0.54, "300 K": 1.95}, "axes_change_at_300_K_in_a_learned_potential_percent": {"a": 0.76, "b": 0.81, "c": 0.37}}, "ground_state": {"method": "r²SCAN", "program": "our DFT code", "energy_above_hull_meV_per_atom": 0, "band_gap_eV": 1.99, "band_gap_with_spin_orbit_eV": 1.82, "magnetic_order": "none"}, "notes_on_the_results": {"notes": ["A second learned potential, PET-MAD, gives its own expansion, likewise of a structure that it relaxed, which moves the gap by +5 meV at 0 K and +31 meV at 300 K, with a slope of +0.096 meV/K.", "Halving that mesh moves the shifts at 0 and 300 K by 34 and 12 meV, and the slope by 0.12 meV/K, so they are rough.", "The conduction edge's shift was taken 0.08 Å⁻¹ from it, at the nearest point that the sums' meshes hold, which makes it less sure.", "In a first supercell, of 64 atoms, a phonon branch came out imaginary or nearly so between the calculated wave vectors, so the run was repeated in one of 128 atoms, whose result this is.", "In the first supercell the gap's shifts at a fixed lattice, at 0 and 300 K, were −107 and −170 meV, with a slope of −0.303 meV/K, and may be far off.", "In VASP's runs for the vibrations, the gap between the wave vectors of the ground state's edges is 1.99 eV before any shift."]}, "run_times": {"this_property": ["Our DFT code, r²SCAN single point, 8 runs (8 atoms): from 9 s (72 k-points) to 16 s (192 k-points) on 4 vCPUs (AMD EPYC), summing to 91 s.", "Our DFT code, r²SCAN DFPT permittivity and Born charges with their ground state (8 atoms, 72 k-points, further k-points of its own for the field's response): 39 s on 16 vCPUs (AMD EPYC).", "The learned potential PET-OMAD, relaxation, and quasi-harmonic phonons in supercells (8-atom unit cell): 1.7 min on 4 vCPUs (AMD EPYC).", "Our DFT code, r²SCAN single point with band energies, 11 runs (8 atoms, 48 k-points): from 7 s (bands at 1 k-point) to 15 s (bands at 43 k-points) on 4 vCPUs (AMD EPYC), summing to 1.9 min.", "The learned potential PET-MAD, relaxation, and quasi-harmonic phonons in supercells (8-atom unit cell): 97 s on 4 vCPUs (Intel Xeon)."]}}